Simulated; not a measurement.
{"material": "amorphous WO₃", "defect": "Zr in place of W", "method": "These results are calculated by density functional theory, in the hybrid HSE06 unless a key names another functional. The film is modelled by 6 periodic cells, with no surface, which were chosen from 7 for a low energy and a wide gap. First the learned potential PET-MAD-S 1.6 quenched them from the melt at about 70 K/ps, with springs to keep hot anions from pairing. r²SCAN then aged each by keeping whichever of over 100 local disturbances lowered it, and r²SCAN+rVV10 relaxed it to zero stress. Plain r²SCAN then relaxed its atoms once more. Each site is a random W atom of a cell. The film only relaxes about the defect, and isn't melted or annealed with it, so an impurity that was there during growth may be bonded otherwise. Our plane-wave PAW DFT code relaxed each charge at fixed volume and spin, first in r²SCAN (500 eV) from distorted starts and from the neighbouring charges' structures, and then in HSE06 (450 eV) from the best of those, at Γ. Spin–orbit coupling and zero-point motion are left out. Charged cells have Kumagai and Oba's correction, and vertical levels that of Gake et al., both in our own code, with the film's dielectric constants from perturbation theory in r²SCAN, at Γ in one to three of its cells.", "known_error": "In our tests, mostly on vacancies, H and main-group guests in oxides and nitrides, a site's thermodynamic level in HSE06 moved by 0.05 eV in VASP at the same structures (root mean square), by 0.2 in a cell four times as large, and by 0.2 with 60% more starts, which moved a mean of six sites by 0.1. Most hardly moved, and a few by 1 eV or more. Those starts moved HSE06's vertical levels by 0.4 eV, and formation energies in both HSE06 and r²SCAN by 0.2, apart from two sites in Si₃N₄. Where we compared them, HSE06's gaps of such cells lay from about 1.5 eV under measured ones (SiO₂ and AlN) to about 1 over (Nb₂O₅), so whether a level near an edge is in a real film's gap isn't settled.", "check_against_measurements": "In HSE06, eleven vertical levels in amorphous oxides were 0.9 eV from measured absorption, photoemission and detrapping energies (root mean square), which misses our bar of 0.6, though an absorption also has the attraction that these leave out. The error in a change was 1.2 eV, against 2.1 for predicting none. HSE06's thermodynamic levels in two silicate glasses failed against redox potentials in melts: under 80% of pairs were in order, and changes were worse than predicting none. A melt compensates each charge and these cells don't, and the errors follow the defect's charge, by about 1 eV for each unit.", "warnings": [], "definitions": "A level is the Fermi level at which two relaxed charges are equal in energy, whatever barrier lies between them. A vertical level keeps the atoms of its first charge, and has no attraction between electron and hole. Each method's edges are its own highest filled and lowest empty levels of the same cell with nothing added. They can be tail states, and they and the film's own traps can lie on the miscoordinated atoms that a fast quench leaves. U is the level at which a charge gains an electron less that at which it loses one. It is given only at sites where every carrier is on or beside the defect, and the spin on the Zr changes in both steps with no bond between anions made or broken, so its mean needn't be the difference of the mean levels. A carrier counts as spread if under about half of it lies in a sphere of 15 atoms' volume. So small a cell can't hold a shallow, hydrogen-like state. A state with no unpaired electron is spin-restricted. Each method has its own state of each charge, which is the lowest that it found, except that one with a spread carrier has to be 0.7 eV lower to count, and one with a carrier trapped elsewhere 0.5 eV. Charges that weren't tried can be lower, as the film itself can trap further carriers. A bond is any contact within 0.45 Å of the covalent radii's sum that no third atom bridges at over 80°. Formation energies have the Fermi level at the method's own valence edge, and exchange atoms with ω-Zr and bcc W. They leave out what the glass itself gained, where undoing the defect shows a gain. If the Zr held all the change, its formal valence would be the charge plus 6. An atom's spin or share is that in its Voronoi cell.", "charges_tried": ["0", "−1", "−2", "−3"], "site": "3 of 6", "place_angstrom": [6.11, 3.97, 8.11], "bonds_of_the_W_that_was_there_in_r2scan": "O at 1.70, O at 1.70, O at 1.98, O at 2.01, O at 2.06 Å", "the_host_cells_atoms_by_number_of_bonds_in_r2scan": {"O": {"1": 17, "2": 60, "3": 4}, "W": {"5": 13, "6": 14}}, "structure_before_relaxing_made_from_the_r2scan_host": {"lattice_angstrom": [[13.076, 2.743, 0.456], [2.852, 10.944, 2.184], [0.395, 2.059, 14.539]], "positions_angstrom": {"O1": [8.55, 12.13, 15.22], "O2": [10.51, 5.98, 4.17], "O3": [5.85, 3.83, 6.12], "O4": [2.91, 10.72, 3.11], "O5": [12.76, 9.62, 3.88], "O6": [4.72, 9.64, 12.73], "O7": [7.08, 9.39, 11.33], "O8": [12.87, 6.83, 3.3], "O9": [10.05, 4.89, 6.62], "O10": [13.39, 7.77, 11.85], "O11": [3.62, 7.99, 7.64], "O12": [4.78, 4.95, 12.53], "O13": [14.14, 7.93, 5.31], "O14": [7.73, 2.81, 4.44], "O15": [4.32, 8.75, 2.22], "O16": [5.36, 11.27, 7.78], "O17": [4.28, 4.92, 7.91], "O18": [10.1, 7.51, 7.58], "O19": [7.68, 4.61, 8.01], "O20": [5.98, 8.4, 14.82], "O21": [10.49, 11.22, 4.57], "O22": [10.87, 10.92, 14.27], "O23": [13.02, 7.49, 15.55], "O24": [7.53, 10.27, 8.55], "O25": [6.2, 11.68, 1.29], "O26": [10.71, 8.49, 5.16], "O27": [15.04, 8.64, 7.47], "O28": [14.76, 5.8, 6.96], "O29": [2.77, 11.97, 0.78], "O30": [8.43, 6.86, 5.55], "O31": [8.42, 12.11, 6.99], "O32": [10.35, 10.4, 7.93], "O33": [9.4, 5.57, 13.91], "O34": [11.16, 7.65, 13.64], "O35": [6.84, 6.98, 10.2], "O36": [11.23, 9.99, 1.83], "O37": [4.05, 6.64, 10.38], "O38": [4.61, 10.13, 0.04], "O39": [5.66, 3.57, 2.86], "O40": [11.34, 9.56, 16.38], "O41": [10.44, 7.19, 16.1], "O42": [0.83, 9.67, 4.92], "O43": [7.0, 10.67, 13.68], "O44": [9.21, 9.17, 3.04], "O45": [5.45, 9.0, 9.21], "O46": [8.83, 9.38, 15.59], "O47": [13.3, 12.42, 14.07], "O48": [3.81, 6.3, 5.14], "O49": [15.44, 7.12, 3.03], "O50": [1.76, 12.27, 4.91], "O51": [2.87, 2.23, 1.25], "O52": [5.73, 6.54, 6.66], "O53": [5.84, 4.56, 9.98], "O54": [6.24, 2.3, 8.39], "O55": [7.56, 7.81, 7.87], "O56": [4.88, 6.03, 2.67], "O57": [3.48, 8.89, 4.68], "O58": [11.6, 9.11, 10.33], "O59": [13.94, 6.94, 9.09], "O60": [14.42, 9.64, 10.0], "O61": [1.92, 9.33, 0.82], "O62": [5.92, 7.24, 12.45], "O63": [7.08, 13.35, 13.02], "O64": [12.45, 8.51, 8.16], "O65": [5.74, 9.25, 6.57], "O66": [8.31, 8.07, 13.43], "O67": [9.14, 8.62, 9.79], "O68": [13.09, 9.58, 13.94], "O69": [2.41, 6.97, 3.1], "O70": [7.97, 9.53, 5.87], "O71": [7.37, 4.7, 1.19], "O72": [2.16, 5.14, 13.46], "O73": [14.06, 10.79, 16.21], "O74": [3.77, 3.1, 4.56], "O75": [3.19, 10.45, 9.34], "O76": [5.96, 7.81, 4.36], "O77": [6.43, 11.79, 5.38], "O78": [2.98, 10.42, 6.64], "O79": [14.33, 4.87, 4.31], "O80": [12.19, 6.49, 6.43], "O81": [4.96, 5.92, 14.9], "W82": [13.32, 8.36, 10.1], "W83": [6.05, 2.9, 4.58], "W84": [6.25, 8.97, 13.02], "W85": [6.86, 12.35, 14.35], "W86": [5.43, 5.96, 11.06], "W87": [10.3, 6.44, 6.01], "W88": [4.3, 7.65, 3.67], "W89": [3.29, 2.5, -0.5], "W90": [7.25, 8.71, 9.65], "W91": [13.79, 7.16, 7.08], "W92": [2.29, 10.52, 4.94], "W93": [5.59, 4.89, 1.45], "W94": [12.93, 7.74, 13.76], "W95": [9.77, 10.81, 15.77], "W96": [3.7, 6.34, 6.94], "W97": [1.13, 5.73, 3.07], "W98": [10.63, 8.91, 8.68], "W99": [15.82, 5.36, 3.66], "W100": [10.87, 9.71, 3.89], "W101": [6.96, 7.74, 6.19], "W102": [11.5, 5.9, 2.62], "W103": [9.32, 7.13, 14.56], "W104": [7.03, 10.77, 6.8], "W105": [12.69, 11.17, 15.01], "W106": [3.22, 10.26, 1.34], "W107": [4.17, 9.89, 8.09], "Zr108": [6.11, 3.97, 8.11]}}, "gap_in_hse06_ev": 3.6, "gap_in_r2scan_ev": 2.44, "levels": [{"charges": "0/−1", "above_valence_edge_in_hse06_ev": 2.58, "below_conduction_edge_in_hse06_ev": 1.02, "above_valence_edge_in_r2scan_ev": 1.6, "notes_on_hse06": ["Here the spin changes on the atoms beside the Zr, and hardly on the Zr itself."]}, {"charges": "−1/−2", "above_valence_edge_in_hse06_ev": 1.52, "below_conduction_edge_in_hse06_ev": 2.08, "above_valence_edge_in_r2scan_ev": 0.67, "notes_on_hse06": ["Here the spin changes on the atoms beside the Zr, and hardly on the Zr itself."]}, {"charges": "−2/−3", "above_valence_edge_in_hse06_ev": 3.4, "below_conduction_edge_in_hse06_ev": 0.2, "above_valence_edge_in_r2scan_ev": 2.44, "notes_on_hse06": ["Here a carrier lies mainly on the film's atoms beyond the defect's first neighbours at charge −3, in a trap that the film has anyway or that the defect made."]}, {"charges": "0/−2", "above_valence_edge_in_hse06_ev": 2.05, "below_conduction_edge_in_hse06_ev": 1.55, "above_valence_edge_in_r2scan_ev": 1.13}], "vertical_levels": [{"from_charge": "−1", "to_charge": "−2", "above_valence_edge_in_hse06_ev": 4.05, "below_conduction_edge_in_hse06_ev": -0.45, "notes_on_hse06": ["Here it lies within the conduction band."]}, {"from_charge": "−2", "to_charge": "−1", "above_valence_edge_in_hse06_ev": 0.07, "below_conduction_edge_in_hse06_ev": 3.53}], "states_in_hse06": [{"charge": "0", "unpaired_electrons": 0, "carriers": "on or beside the defect", "lowest_of_the_charges_tried_at_fermi_levels": "below 2.05 eV", "formation_energy_in_r2scan_ev": -0.52, "bonds_of_the_added_Zr": "O at 1.97, O at 2.03, O at 2.03, O at 2.14, O at 2.17, O at 2.22 Å", "new_bonds_between_anions": ["O3–O19 at 1.44 Å"], "other_minima": [{"uncorrected_energy_over_this_in_hse06_ev": 0.16, "unpaired_electrons": 0}], "unpaired_electrons_tried_in_either_method": [0, 2], "starts": {"HSE06": 3, "r²SCAN": 20}, "largest_force_ev_per_angstrom": 0.021, "relaxed_positions_of_atoms_that_moved_over_0.15_angstrom": {"O1": [8.72, 12.03, 14.95], "O2": [10.66, 6.0, 4.31], "O3": [5.8, 4.81, 5.55], "O5": [12.93, 9.63, 3.72], "O6": [4.55, 9.8, 12.59], "O9": [9.85, 5.42, 6.96], "O10": [13.24, 7.59, 11.91], "O11": [3.31, 8.17, 7.76], "O12": [4.75, 4.92, 12.29], "O14": [7.41, 2.95, 4.38], "O17": [3.95, 4.81, 7.8], "O18": [10.09, 8.12, 7.39], "O19": [7.03, 5.38, 6.03], "O20": [5.76, 8.42, 14.63], "O21": [10.72, 11.3, 4.31], "O22": [11.1, 10.82, 14.17], "O24": [7.59, 10.1, 8.48], "O25": [6.56, 11.71, 1.24], "O26": [10.84, 8.59, 4.96], "O27": [14.8, 8.73, 7.64], "O30": [8.55, 7.15, 5.39], "O31": [8.42, 11.94, 7.11], "O32": [10.49, 10.77, 8.43], "O34": [11.09, 7.64, 13.79], "O36": [11.39, 9.92, 1.63], "O37": [4.05, 6.51, 10.09], "O38": [4.71, 10.25, 0.21], "O39": [5.17, 3.36, 2.26], "O41": [10.37, 7.15, 16.3], "O42": [0.87, 9.74, 5.1], "O44": [9.36, 9.29, 2.82], "O46": [9.1, 9.33, 15.4], "O47": [13.62, 12.26, 13.94], "O48": [3.58, 6.45, 5.38], "O49": [15.67, 7.17, 3.06], "O52": [5.41, 6.69, 7.25], "O53": [6.06, 4.67, 9.78], "O54": [6.29, 2.8, 7.04], "O55": [7.55, 7.65, 7.83], "O58": [11.53, 9.11, 10.54], "O59": [13.78, 6.88, 9.18], "O60": [14.36, 9.55, 10.29], "O61": [2.03, 9.22, 0.81], "O62": [5.66, 7.37, 12.22], "O64": [12.39, 8.64, 8.37], "O66": [8.21, 7.94, 13.35], "O68": [13.21, 9.44, 13.89], "O70": [7.8, 9.36, 5.78], "O71": [7.25, 4.81, 1.21], "O72": [2.16, 4.95, 13.43], "O73": [14.23, 10.7, 16.13], "O74": [4.19, 3.13, 4.57], "O75": [3.28, 10.6, 9.38], "O76": [5.79, 7.5, 4.6], "O77": [6.66, 11.79, 5.37], "O79": [14.77, 4.97, 4.2], "O80": [12.15, 6.66, 6.56], "O81": [4.75, 6.11, 14.54], "W82": [13.2, 8.33, 10.24], "W83": [5.98, 2.75, 5.24], "W84": [6.0, 9.04, 12.94], "W87": [10.25, 6.78, 6.04], "W88": [4.1, 7.58, 3.66], "W91": [13.76, 7.17, 7.25], "W93": [5.45, 4.85, 1.37], "W94": [12.86, 7.62, 13.83], "W95": [9.97, 10.82, 15.59], "W96": [3.48, 6.48, 7.11], "W97": [1.05, 5.45, 3.16], "W98": [10.63, 9.15, 8.82], "W99": [16.24, 5.44, 3.54], "W100": [11.04, 9.78, 3.67], "W101": [6.87, 7.6, 6.17], "W102": [11.36, 5.79, 2.65], "W105": [12.97, 11.06, 14.9], "Zr108": [5.92, 4.67, 7.75]}}, {"charge": "−1", "unpaired_electrons": 1, "carriers": "on or beside the defect", "formation_energy_in_r2scan_ev": 1.08, "correction_included_in_hse06_ev": 0.05, "bonds_of_the_added_Zr": "O at 1.98, O at 1.99, O at 2.11, O at 2.13, O at 2.21, O at 2.30 Å", "atoms_with_most_spin": [{"atom": "O19", "spin": 0.94, "from_the_added_atom_angstrom": 2.0, "bonds": "Zr at 1.98 Å"}], "other_minima": [{"uncorrected_energy_over_this_in_hse06_ev": 0.14, "unpaired_electrons": 1}, {"uncorrected_energy_over_this_in_hse06_ev": 0.44, "unpaired_electrons": 1}], "unpaired_electrons_tried_in_either_method": [1], "starts": {"HSE06": 3, "r²SCAN": 15}, "largest_force_ev_per_angstrom": 0.038, "relaxed_positions_of_atoms_that_moved_over_0.15_angstrom": {"O1": [8.66, 12.11, 15.07], "O3": [6.15, 4.68, 5.46], "O6": [4.64, 9.55, 12.89], "O9": [9.99, 5.05, 6.6], "O11": [3.48, 8.13, 7.71], "O14": [7.79, 2.67, 4.64], "O17": [3.91, 4.99, 7.8], "O18": [10.03, 7.67, 7.55], "O19": [7.8, 4.78, 8.13], "O21": [10.57, 11.27, 4.39], "O22": [10.98, 10.9, 14.18], "O25": [6.38, 11.65, 1.3], "O27": [14.78, 8.91, 7.4], "O28": [14.66, 5.93, 6.98], "O31": [8.36, 12.05, 6.78], "O32": [10.33, 10.49, 8.13], "O46": [8.95, 9.38, 15.48], "O47": [13.43, 12.35, 14.01], "O52": [5.58, 6.6, 6.94], "O53": [5.83, 4.66, 9.76], "O54": [5.92, 2.6, 6.76], "O60": [14.29, 9.76, 10.08], "O72": [2.29, 5.06, 13.45], "O75": [3.15, 10.63, 9.3], "O77": [6.24, 11.69, 5.38], "O80": [12.1, 6.64, 6.43], "O81": [5.1, 5.85, 14.94], "W83": [6.15, 2.95, 4.92], "W84": [6.16, 8.86, 13.14], "W87": [10.19, 6.6, 5.97], "W90": [7.15, 8.79, 9.74], "W91": [13.68, 7.29, 7.08], "W93": [5.65, 4.74, 1.6], "W95": [9.88, 10.81, 15.65], "W96": [3.47, 6.5, 6.96], "W101": [6.83, 7.8, 6.31], "Zr108": [5.94, 4.41, 7.57]}}, {"charge": "−2", "unpaired_electrons": 0, "lowest_of_the_charges_tried_at_fermi_levels": "above 2.05 eV and below 3.40 eV", "formation_energy_in_r2scan_ev": 1.75, "correction_included_in_hse06_ev": 0.11, "bonds_of_the_added_Zr": "O at 1.98, O at 2.07, O at 2.07, O at 2.10, O at 2.12, O at 2.19 Å", "other_minima": [{"uncorrected_energy_over_this_in_hse06_ev": 0.63, "unpaired_electrons": 0}], "unpaired_electrons_tried_in_either_method": [0, 2], "starts": {"HSE06": 2, "r²SCAN": 13}, "largest_force_ev_per_angstrom": 0.028, "relaxed_positions_of_atoms_that_moved_over_0.15_angstrom": {"O1": [8.8, 12.08, 14.87], "O3": [5.15, 4.48, 5.6], "O5": [12.91, 9.6, 3.63], "O6": [4.58, 9.75, 12.77], "O7": [7.04, 9.54, 11.45], "O9": [9.96, 5.37, 6.84], "O10": [13.26, 7.54, 11.83], "O11": [3.23, 8.23, 7.86], "O12": [5.01, 4.9, 12.3], "O14": [7.17, 3.13, 4.33], "O17": [3.74, 5.05, 7.93], "O18": [10.09, 8.05, 7.42], "O19": [7.27, 5.68, 6.72], "O20": [5.77, 8.39, 14.82], "O21": [10.77, 11.34, 4.22], "O22": [11.07, 10.76, 14.11], "O25": [6.62, 11.7, 1.14], "O26": [10.83, 8.65, 4.94], "O27": [14.65, 8.93, 7.41], "O28": [14.77, 5.94, 6.89], "O30": [8.55, 7.18, 5.4], "O31": [8.32, 11.92, 7.01], "O32": [10.48, 10.73, 8.34], "O33": [9.32, 5.49, 14.16], "O34": [11.08, 7.51, 13.68], "O35": [6.92, 7.11, 10.28], "O36": [11.41, 9.94, 1.56], "O38": [4.76, 10.22, 0.21], "O39": [5.06, 3.29, 2.33], "O43": [6.93, 10.61, 13.83], "O44": [9.36, 9.33, 2.79], "O45": [5.38, 9.08, 9.34], "O46": [8.97, 9.39, 15.48], "O47": [13.57, 12.17, 13.86], "O48": [3.57, 6.54, 5.32], "O49": [15.56, 7.03, 2.97], "O51": [3.04, 2.11, 1.03], "O52": [5.28, 6.77, 7.2], "O53": [6.0, 4.76, 9.65], "O54": [6.25, 2.73, 6.99], "O55": [7.55, 7.86, 8.03], "O58": [11.58, 9.12, 10.5], "O60": [14.39, 9.56, 10.22], "O61": [2.1, 9.18, 0.85], "O62": [5.73, 7.36, 12.35], "O63": [7.08, 13.19, 12.85], "O64": [12.37, 8.56, 8.35], "O65": [5.69, 9.12, 6.72], "O66": [8.22, 7.91, 13.51], "O68": [13.17, 9.37, 13.84], "O70": [7.88, 9.35, 5.96], "O71": [7.22, 4.7, 1.34], "O72": [2.33, 5.02, 13.26], "O73": [14.21, 10.64, 16.07], "O74": [3.82, 2.77, 4.49], "O75": [3.23, 10.71, 9.36], "O76": [5.88, 7.59, 4.61], "O77": [6.48, 11.55, 5.2], "O79": [14.51, 4.72, 3.87], "O80": [12.18, 6.71, 6.45], "O81": [4.81, 6.1, 14.58], "W83": [5.77, 2.82, 5.23], "W84": [6.03, 8.98, 13.1], "W86": [5.51, 6.0, 10.89], "W87": [10.23, 6.78, 5.96], "W89": [3.49, 2.54, -0.69], "W90": [7.24, 8.9, 9.78], "W93": [5.42, 4.79, 1.49], "W94": [12.83, 7.54, 13.76], "W95": [9.95, 10.79, 15.57], "W96": [3.36, 6.6, 7.09], "W97": [1.24, 5.62, 3.03], "W98": [10.6, 9.12, 8.82], "W99": [16.04, 5.23, 3.4], "W100": [11.04, 9.79, 3.62], "W101": [6.93, 7.52, 6.44], "W103": [9.18, 7.08, 14.72], "W105": [12.91, 10.99, 14.85], "W106": [3.32, 10.17, 1.41], "Zr108": [5.79, 4.67, 7.56]}}, {"charge": "−3", "unpaired_electrons": 1, "carriers": "some trapped elsewhere in the film", "lowest_of_the_charges_tried_at_fermi_levels": "above 3.40 eV", "formation_energy_in_r2scan_ev": 4.19, "correction_included_in_hse06_ev": 0.07, "bonds_of_the_added_Zr": "O at 1.96, O at 2.07, O at 2.08, O at 2.11, O at 2.12, O at 2.19 Å", "atoms_with_most_spin": [{"atom": "W94", "spin": 0.41, "from_the_added_atom_angstrom": 8.3, "bonds": "O at 1.74, O at 1.87, O at 1.91, O at 1.93, O at 1.96, O at 2.53 Å"}, {"atom": "W106", "spin": 0.16, "from_the_added_atom_angstrom": 8.6, "bonds": "O at 1.68, O at 1.86, O at 1.87, O at 1.88, O at 2.06 Å"}, {"atom": "W102", "spin": 0.11, "from_the_added_atom_angstrom": 7.8, "bonds": "O at 1.79, O at 1.88, O at 1.91, O at 1.91, O at 1.93, O at 1.98 Å"}], "other_minima": [{"uncorrected_energy_over_this_in_hse06_ev": 0.06, "unpaired_electrons": 1}], "unpaired_electrons_tried_in_either_method": [1], "starts": {"HSE06": 2, "r²SCAN": 11}, "largest_force_ev_per_angstrom": 0.034, "relaxed_positions_of_atoms_that_moved_over_0.15_angstrom": {"O1": [8.77, 12.08, 14.97], "O3": [5.2, 4.48, 5.6], "O5": [12.91, 9.63, 3.7], "O6": [4.61, 9.74, 12.78], "O7": [7.05, 9.53, 11.45], "O9": [9.97, 5.27, 6.71], "O10": [13.29, 7.6, 11.78], "O11": [3.24, 8.22, 7.84], "O12": [4.96, 4.92, 12.31], "O14": [7.2, 3.1, 4.35], "O15": [4.45, 8.69, 2.35], "O17": [3.75, 5.03, 7.93], "O18": [10.08, 7.93, 7.42], "O19": [7.3, 5.67, 6.79], "O20": [5.8, 8.39, 14.82], "O21": [10.75, 11.35, 4.26], "O22": [11.02, 10.83, 14.15], "O25": [6.58, 11.72, 1.16], "O26": [10.82, 8.65, 4.97], "O27": [14.66, 8.92, 7.41], "O29": [2.76, 11.83, 0.84], "O30": [8.52, 7.15, 5.39], "O31": [8.31, 11.92, 7.01], "O32": [10.44, 10.65, 8.21], "O33": [9.3, 5.46, 14.15], "O34": [11.1, 7.45, 13.64], "O35": [6.91, 7.11, 10.27], "O36": [11.4, 9.93, 1.64], "O38": [4.79, 10.19, 0.21], "O39": [5.06, 3.26, 2.33], "O43": [6.97, 10.6, 13.82], "O44": [9.34, 9.32, 2.86], "O45": [5.39, 9.08, 9.33], "O47": [13.54, 12.18, 13.9], "O48": [3.58, 6.49, 5.32], "O51": [3.0, 2.14, 1.05], "O52": [5.29, 6.75, 7.19], "O53": [5.99, 4.75, 9.68], "O54": [6.25, 2.71, 7.01], "O55": [7.55, 7.87, 8.03], "O56": [4.94, 5.92, 2.78], "O60": [14.39, 9.6, 10.16], "O61": [2.1, 9.17, 0.88], "O62": [5.76, 7.35, 12.37], "O63": [7.14, 13.19, 12.88], "O64": [12.38, 8.57, 8.29], "O65": [5.7, 9.12, 6.72], "O66": [8.25, 7.92, 13.51], "O68": [13.16, 9.41, 13.86], "O70": [7.88, 9.35, 5.97], "O71": [7.22, 4.67, 1.33], "O72": [2.28, 5.01, 13.27], "O73": [14.19, 10.65, 16.12], "O74": [3.84, 2.79, 4.5], "O75": [3.22, 10.68, 9.36], "O76": [5.9, 7.56, 4.62], "O77": [6.47, 11.56, 5.21], "O79": [14.51, 4.74, 3.91], "O80": [12.17, 6.67, 6.43], "O81": [4.77, 6.11, 14.59], "W83": [5.79, 2.81, 5.24], "W84": [6.07, 8.97, 13.11], "W85": [7.02, 12.33, 14.32], "W86": [5.5, 6.02, 10.89], "W87": [10.24, 6.7, 5.86], "W89": [3.44, 2.55, -0.68], "W90": [7.25, 8.9, 9.78], "W93": [5.42, 4.77, 1.49], "W94": [12.84, 7.51, 13.69], "W95": [9.95, 10.77, 15.65], "W96": [3.36, 6.58, 7.09], "W98": [10.59, 9.06, 8.75], "W99": [16.04, 5.26, 3.42], "W100": [11.03, 9.8, 3.66], "W101": [6.94, 7.5, 6.44], "W103": [9.18, 7.05, 14.73], "W105": [12.87, 10.97, 14.86], "W106": [3.34, 10.16, 1.42], "Zr108": [5.81, 4.66, 7.58]}}]}